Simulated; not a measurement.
{"formula": "BaNiRhSn2", "space_group": "I-4m2", "property": "electric field gradients and quadrupole couplings", "method": {"name": "r²SCAN", "program": "our DFT code", "known_error": "In our tests on 74 crystals, 83 quadrupole couplings of various elements lay typically 10% from the measured ones, and within 25% four times in five, though small ones can be far off."}, "notes": ["The gradients are for atoms at rest. Vzz is the tensor's principal value of largest size. A coupling is the size of eQVzz/h, for the isotope's tabulated quadrupole moment Q (Stone, IAEA, INDC(NDS)-0833, 2021).", "Spin–orbit coupling is left out, which can move the gradients at and beside Sn. In our tests it moved some heavy elements' by next to nothing, and Bi's in Bi₂Se₃ by over half.", "The gradient at Ni is less sure than the known error says. In our repeats of gradients over 0.3 × 10²¹ V/m² that passed our other checks, our DFT code's and VASP's sizes differed by over a quarter at 17 of 48 sites of Ni and 12 of 44 of Ir, against 4% of all others."], "caution": "Some of these results are doubtful; see the notes after them.", "values": {"sites": {"Ba": {"Vzz_1e21_V_per_m2": -8.66, "asymmetry": 0.0, "Vzz_axis": "along c", "isotope": "137Ba", "quadrupole_coupling_size_MHz": 49.4, "highest_NQR_line_MHz": 24.7}, "Ni": {"Vzz_1e21_V_per_m2": 0.11, "asymmetry": 0.0, "isotope": "61Ni", "quadrupole_coupling_size_MHz": 0.42, "highest_NQR_line_MHz": 0.21}, "Rh": {"Vzz_1e21_V_per_m2": 0.41, "asymmetry": 0.0}, "Sn": {"Vzz_1e21_V_per_m2": 12.8, "asymmetry": 0.45}}}, "structure": {"cell": {"a": 4.594, "c": 11.403}, "sites": [["Ba", "2a", 0, 0, 0], ["Ni", "2c", 0, 0.5, 0.25], ["Rh", "2d", 0, 0.5, 0.75], ["Sn", "4e", 0, 0, 0.3527]], "relaxed_in": "r²SCAN", "starting_structure": "a calculated one from the Alexandria database"}, "ground_state": {"method": "r²SCAN", "program": "our DFT code", "energy_above_hull_meV_per_atom": 75, "magnetic_order": "none"}, "notes_on_the_results": {"notes": ["At Ni, Rh and Sn, a coarser mesh of k-points may change the gradient by up to a quarter, or by 0.04 × 10²¹ V/m² where it is small."]}, "run_times": {"this_property": ["Our DFT code, r²SCAN single point with electric field gradients (5 atoms, 3,888 k-points): 21 s on 16 vCPUs (AMD EPYC).", "Our DFT code, r²SCAN single point with electric field gradients (5 atoms, 1,600 k-points): 28 s on 4 vCPUs (AMD EPYC).", "Together these used 7.5 vCPU-minutes."]}}